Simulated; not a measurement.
{"formula": "Y2S3", "space_group": "P2_1/m", "property": "relaxed structure and ground state", "method": {"name": "BEEF-vdW", "program": "VASP 6.6.1", "in_general": "The crystal is relaxed with density functional theory in VASP, a plane-wave PAW code, using BEEF-vdW, a nonlocal van der Waals functional that was trained on molecules, solids and surfaces, with spin. DFT starts from a learned potential's guess (PET-MAD or PET-OMat) where that lies near the starting structure, and from the starting structure too where the guess goes far. A few collinear magnetic orders are tried wherever a moment survives, and the relaxation keeps the starting symmetry unless such an order lowers it. All this is at 0 K, for perfectly ordered crystals, without zero-point energy, spin–orbit coupling or a Hubbard U. VASP gives the energies, forces and stresses, and our own optimiser moves the atoms and the cell, with the stress corrected for the finite cutoff."}, "values": {"volume_Å3_per_atom": 24.24, "density_g_per_cm3": 3.75, "formation_energy_eV_per_atom": -2.155, "band_gap_eV": 1.68, "least_direct_gap_eV": 1.68, "magnetic_order": "none"}, "structure": {"cell": {"a": 10.235, "b": 4.047, "c": 17.754, "beta": 98.57}, "sites": [["Y", "2e", 0.0127, 0.25, 0.1001], ["Y", "2e", 0.3122, 0.25, 0.481], ["Y", "2e", 0.3126, 0.25, 0.7806], ["Y", "2e", 0.3752, 0.25, 0.0703], ["Y", "2e", 0.6718, 0.25, 0.7183], ["Y", "2e", 0.9522, 0.25, 0.3852], ["S", "2e", 0.1327, 0.25, 0.969], ["S", "2e", 0.1815, 0.25, 0.319], ["S", "2e", 0.2296, 0.25, 0.6283], ["S", "2e", 0.4493, 0.25, 0.9251], ["S", "2e", 0.4919, 0.25, 0.2317], ["S", "2e", 0.5497, 0.25, 0.5759], ["S", "2e", 0.7908, 0.25, 0.8683], ["S", "2e", 0.8616, 0.25, 0.2167], ["S", "2e", 0.8836, 0.25, 0.5319]], "relaxed_in": "BEEF-vdW", "starting_structure": "a measured one from the Crystallography Open Database", "before_relaxation": {"space_group": "P2_1/m", "cell": {"a": 10.174, "b": 4.011, "c": 17.523, "beta": 98.6}, "sites": [["Y", "2e", 0.0132, 0.25, 0.102], ["Y", "2e", 0.3111, 0.25, 0.4797], ["Y", "2e", 0.3131, 0.25, 0.7798], ["Y", "2e", 0.375, 0.25, 0.0699], ["Y", "2e", 0.6711, 0.25, 0.719], ["Y", "2e", 0.9507, 0.25, 0.3847], ["S", "2e", 0.1337, 0.25, 0.9683], ["S", "2e", 0.1794, 0.25, 0.3155], ["S", "2e", 0.2326, 0.25, 0.6269], ["S", "2e", 0.4486, 0.25, 0.9243], ["S", "2e", 0.4923, 0.25, 0.232], ["S", "2e", 0.5495, 0.25, 0.5758], ["S", "2e", 0.7891, 0.25, 0.8698], ["S", "2e", 0.8629, 0.25, 0.2183], ["S", "2e", 0.8847, 0.25, 0.5333]]}}, "measured": ["Measured at 293 K: a = 10.174 Å, b = 4.011 Å, c = 17.523 Å and β = 98.60° (European Journal of Solid State and Inorganic Chemistry 29, 1015, 1992; COD 4030479). The relaxed volume is 2.9% larger. In the measured cell, the relaxed fractional coordinates put every atom within 0.07 Å of its measured place."], "notes_on_the_results": {"notes": ["Relaxed Y₂S₃: space group P2_1/m, 30 atoms in the primitive cell, 24.24 Å³ per atom, 3.75 g/cm³", "Neighbours: Y1 and Y3 have 6 S at 2.70 to 2.88 Å [YS₆ octahedron, angles 77 to 108°]. Y2, Y4 and Y6 have 7 S at 2.70 to 3.00 Å. Y5 has 6 S at 2.65 to 2.85 Å [YS₆ octahedron, angles 84 to 99°]. S1, S2 and S3 have 4 Y at 2.66 to 2.99 Å. S4 and S6 have 4 Y at 2.65 to 2.79 Å. S5 and S7 have 5 Y at 2.76 to 2.95 Å. S8 has 4 Y (2 at 2.70, 1 at 2.76 and 1 at 3.00 Å). S9 has 5 Y (1 at 2.80, 2 at 2.83 and 2 at 2.89 Å). The shortest Y–Y distance is 3.82 Å.", "Formation energy: −2.155 eV per atom, from hcp Y (space group P6_3/mmc) and orthorhombic S₈ (space group Fddd).", "Magnetism: no moments survive from a start with parallel spins.", "Band gap (BEEF-vdW): 1.68 eV, direct, at Γ."]}, "run_times": {"this_calculation": ["VASP, BEEF-vdW single point, 2 runs (30 atoms): 3.5 min (8 k-points, spin-polarised, light settings) and 3.9 min (30 k-points) on 32 vCPUs.", "The learned potential PET-OMat, finite-difference Hessian to precondition DFT's relaxation (30 atoms): 15 s on 4 vCPUs (AMD EPYC).", "VASP, BEEF-vdW relaxation (30 atoms, 8 k-points, 9 steps): 25 min on 32 vCPUs (Intel Xeon).", "VASP, BEEF-vdW single point with band energies (30 atoms, 16 k-points, bands at 57 k-points): 12 min on 32 vCPUs (AMD EPYC).", "Together these used 23 vCPU-hours."]}}